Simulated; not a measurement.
{"formula": "Ba2Zn2Si3", "space_group": "Cmcm", "property": "plasma frequency and Fermi velocity", "method": {"name": "r²SCAN", "program": "The DFT code and BoltzTraP2 26.3.1", "known_error": "In our tests on 28 metals, its plasma frequencies missed the measured ones by 13% in the median and were mostly too high, most of all in the magnets Fe and FeSn, at 1.7 and 2.6 times the measured."}, "notes": ["BoltzTraP2 interpolated the bands from 14938 irreducible k-points. The sums over the Fermi surface are at 300 K, without spin–orbit coupling. The plasma frequency is Drude's, unscreened. All electrons are taken to have one mean free path λ, which isn't calculated. Correlations that make electrons heavier are left out."], "values": {"plasma_frequency_eV": 2.48, "rms_fermi_velocity_1e5_m_per_s": 3.6, "resistivity_times_mean_free_path_1e-16_ohm_m2": 32.7, "lowest_plasma_frequency_eV": 1.28, "highest_plasma_frequency_eV": 3.18, "resistivity_times_mean_free_path_along_best_axis_1e-16_ohm_m2": 23.2, "resistivity_times_mean_free_path_along_worst_axis_1e-16_ohm_m2": 92.3}, "structure": {"cell": {"a": 5.099, "b": 18.866, "c": 6.857}, "sites": [["Ba", "4c", 0, 0.0517, 0.25], ["Ba", "4c", 0, 0.8395, 0.25], ["Zn", "8f", 0, 0.3192, 0.5592], ["Si", "4c", 0, 0.2262, 0.25], ["Si", "8f", 0, 0.4439, 0.078]], "relaxed_in": "r²SCAN", "starting_structure": "a calculated one from the Alexandria database"}, "ground_state": {"method": "r²SCAN", "program": "dft", "energy_above_hull_meV_per_atom": 129, "magnetic_order": "none"}, "notes_on_the_results": {"notes": ["The plasma frequency is 3.18 eV along a, 2.57 along c and 1.28 along b, with a root mean square of 2.48. On their own k-mesh, these sums have 0.43 states per eV and atom at the Fermi level.", "The resistivity times λ is 23.2 × 10⁻¹⁶ Ω m² along a, 26.5 along c and 92.3 along b, with a harmonic mean of 32.7."]}, "run_times": {"this_property": ["r²SCAN single point with band energies, 23 runs (14 atoms, 162 k-points): from 6 s (bands at 50 k-points) to 3.2 min (bands at 1,776 k-points) on 16 vCPUs, summing to 23 min.", "BoltzTraP2, band interpolation and Boltzmann transport, 5 runs (14 atoms): from 3 s (7 bands, 50 irreducible k-points) to 25 s (6 bands, 2,020 irreducible k-points) on 4 vCPUs (AMD EPYC), summing to 44 s.", "BoltzTraP2, band interpolation and Boltzmann transport, 2 runs (14 atoms, 6 bands): 85 s (5,330 irreducible k-points) and 11 min (14,938 irreducible k-points) on 32 vCPUs (AMD EPYC).", "Together these used 13 vCPU-hours."]}}